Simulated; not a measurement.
{"formula": "MnV2(PO4)3", "space_group": "C2/c", "property": "relaxed structure and formation energy", "method": {"name": "r²SCAN+U (U = 1.7 eV on Mn and 1 eV on V)", "program": "dft", "known_error": "On oxides and halides with a U in our tests, it missed measured formation enthalpies by 0.03 eV per atom and volumes by 1% on average. Its competing phases and elements may have used any of our builds. Put on one zero, their energies agreed within 0.13 meV per atom in nine of ten, but about one magnetic run in fifty ended in another state."}, "notes": ["A learned potential took the relaxation's first steps, and DFT finished it. No distortion of lower symmetry was looked for, except any that an order of spins or orbitals brings, so the crystal may be unstable against one.", "The hull is built from a list of measured and predicted phases of these elements, in the same method. Most of those were relaxed by a learned potential and then loosely by DFT, which in a few left the potential's cell as it was.", "The energies of the metals with a U, and of O₂, F₂ and Cl₂, each have a shift that is fitted to measured formation enthalpies.", "The states at the Fermi level are averaged over about 0.1 eV.", "A label such as P1 counts that element's sites, in the structure's order.", "The crystal's structure is within 0.1 Å of space group R-3c.", "The formation energy is relative to Mn's fitted energy, V's fitted energy, black P (measured enthalpies usually start from red P or else from white P, which lies higher) and O₂'s fitted energy.", "Our list of phases has no other structure of this formula, so none was compared.", "The relaxed crystal is itself among the listed phases, one from the Materials Project.", "r²SCAN+U can choose the wrong magnetic order, or give one to a crystal that really has none.", "With a U, an order of the d orbitals can distort a crystal far more than it really does."], "caution": "Some of these results are doubtful; see the notes after them.", "structure": {"cell": {"a": 14.715, "b": 8.558, "c": 8.496, "beta": 125.02}, "sites": [["Mn", "4c", 0.25, 0.25, 0], ["V", "8f", 0.1065, 0.2492, 0.1417], ["P", "4e", 0, 0.5404, 0.25], ["P", "8f", 0.1458, 0.1052, 0.5404], ["O", "8f", 0.035, 0.154, 0.5017], ["O", "8f", 0.0617, 0.4424, 0.1909], ["O", "8f", 0.0882, 0.3522, 0.9144], ["O", "8f", 0.1571, 0.1549, 0.3802], ["O", "8f", 0.161, 0.0736, 0.0565], ["O", "8f", 0.2358, 0.1795, 0.7354]], "relaxed_in": "r²SCAN+U (U = 1.7 eV on Mn and 1 eV on V)", "before_relaxation": {"source": "a calculated one from the Materials Project", "space_group": "R-3c", "cell": {"a": 8.638, "c": 21.164}, "sites": [["Mn", "6b", 0, 0, 0], ["V", "12c", 0, 0, 0.1438], ["P", "18e", 0.2914, 0, 0.25], ["O", "36f", 0.0027, 0.1946, 0.1897], ["O", "36f", 0.0201, 0.1851, 0.9208]]}}, "values": {"formation_energy_eV_per_atom": -2.502, "energy_above_hull_meV_per_atom": 4, "band_gap_eV": 0.0, "states_at_fermi_level_per_eV_per_atom": 0.16, "unenhanced_sommerfeld_coefficient_mJ_per_K2_per_mol_of_atoms": 0.38, "density_g_per_cm3": 3.35, "volume_Å3_per_atom": 12.17, "magnetic_order": "ferrimagnetic", "kind_of_order_is_decided_in_this_method": false, "net_moment_μB_per_formula_unit": 2.0, "dimensions_of_bonding": 3, "is_polar": false, "nearest_neighbours_Å": {"P–O": 1.52, "V–O": 1.89, "Mn–O": 2.22}, "neighbours": {"Mn": "6 O (4 at 2.22 and 2 at 2.23 Å)", "V": "6 O at 1.89 to 2.02 Å [VO₆ octahedron, angles 81 to 97°]", "P1 and P2": "4 O at 1.52 to 1.55 Å", "O1, O2 and O4": "1 P at 1.52 Å and 1 V at 1.89 to 1.91 Å (P–O–V 154 to 155°)", "O3, O5 and O6": "1 P at 1.54 to 1.55 Å, 1 V at 1.99 to 2.02 Å and 1 Mn at 2.22 to 2.23 Å"}, "shortest_distances_of_other_pairs_Å": {"Mn–V": 2.97}, "lowest_mixture_of_other_formulas": [{"formula": "VPO4", "space_group": "Cmcm", "share_of_atoms": 0.333, "formation_energy_eV_per_atom": -2.574, "structure_is_from": "the Materials Project"}, {"formula": "Mn(VO)2(PO4)2", "space_group": "P2_1/c", "share_of_atoms": 0.278, "formation_energy_eV_per_atom": -2.49, "structure_is_by_analogy": true}, {"formula": "Mn2P2O7", "space_group": "C2/m", "share_of_atoms": 0.204, "formation_energy_eV_per_atom": -2.459}, {"formula": "VP2O7", "space_group": "P-1", "share_of_atoms": 0.185, "formation_energy_eV_per_atom": -2.462, "structure_is_from": "Alexandria"}], "energy_above_that_mixture_meV_per_atom": 4}, "notes_on_the_results": {"notes": ["The crystal's relaxation began in space group R-3c with 36 atoms in the primitive cell, and didn't keep that symmetry.", "Through its 6 O, Mn shares faces with 2 V, and corners with 6 P. Through its 6 O, V shares a face with 1 Mn, and corners with 6 P. Through its 4 O, each P shares corners with 2 Mn and 4 V.", "The magnetic order is undecided, since the lowest states are too close to rank with confidence.", "Occupations of the d shells' natural orbitals, out of 1 for each spin, with U = 1.7 eV on Mn and 1 eV on V: Mn, majority 1.00 × 2, 0.99 × 3 and minority 0.07 × 2, 0.02 × 3; V, majority 0.98, 0.63, 0.26, 0.25, 0.18 and minority 0.24, 0.23, 0.13, 0.11, 0.08.", "The electrons with a U may settle in several states, and this is the lowest that a search found in this cell. The orbitals with a U have less symmetry than the starting structure, and the atoms were free to follow.", "Any gap is under 0.05 eV. Its Fermi level lies about 0.6 eV above a gap of about 0.4 eV, with 4 electrons between them for every 36 atoms, and about 0.2 eV below a gap of about 0.5 eV, with 2 holes between them for every 36 atoms.", "The crystal comes out as a metal with its U, which suits insulators: a U favours moments, and an order of charges or orbitals that would open a gap can be missed."]}, "run_times": {"relaxation_and_ground_state": ["The learned potential PET-OMat, first guess at the structure, which DFT may not use (36 atoms): 8 s on 4 vCPUs (Intel Xeon).", "r²SCAN+U single point (36 atoms, 3×3×3 k-mesh, spin-polarised): 69 s on 4 vCPUs (AMD EPYC).", "r²SCAN+U search for the lowest filling of the orbitals, 3 runs (36 atoms, spin-polarised, light settings): from 37 s (6 k-points) to 29 min (9 k-points) on 4 vCPUs (AMD EPYC), summing to 44 min.", "r²SCAN+U single point, 3 runs (36 atoms, 3×3×3 k-mesh, spin-polarised): 43 s to 2.2 min each on 4 vCPUs (AMD EPYC), summing to 5.1 min.", "r²SCAN+U single point, 26 runs (spin-polarised): from 9 s (36 atoms, 16 k-points, light settings) to 6.6 min (72 atoms, 96 k-points) on 16 vCPUs (AMD EPYC), summing to 28 min.", "r²SCAN+U relaxation, 7 runs (spin-polarised): from 73 s (36 atoms, 192 k-points, 2 steps) to 12 min (36 atoms, 96 k-points, 20 steps) on 16 vCPUs (AMD EPYC), summing to 24 min.", "r²SCAN+U single point with band energies, 2 runs (36 atoms, 192 k-points, spin-polarised): 67 s (bands at 34 k-points) and 2.2 min (bands at 150 k-points) on 16 vCPUs (AMD EPYC).", "Together these used 18 vCPU-hours."]}}